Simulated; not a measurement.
{"formula": "GeSb2Se4", "space_group": "R3m", "property": "electric field gradients and quadrupole couplings", "method": {"name": "r²SCAN+rVV10", "program": "dft", "known_error": "In our tests on 74 crystals, 83 quadrupole couplings of various elements lay typically 10% from the measured ones, and within 25% four times in five, though small ones can be far off."}, "notes": ["The gradients are for atoms at rest. Vzz is the tensor's principal value of largest size. A coupling is the size of eQVzz/h, for the isotope's tabulated quadrupole moment Q (Stone, IAEA, INDC(NDS)-0833, 2021). A site's number counts its element's sites in the structure's order.", "Spin–orbit coupling is left out, which can move the gradients at and beside Sb. In our tests it moved some heavy elements' by next to nothing, and Bi's in Bi₂Se₃ by over half.", "The remaining notes are on the crystal's structure and ground state.", "With spin–orbit coupling a gap in r²SCAN+rVV10 is usually too narrow, so it needn't be nearer the real one than the gap without."], "caution": "The crystal's structure or ground state is in some doubt; see the notes after the results.", "values": {"sites": {"Ge": {"Vzz_1e21_V_per_m2": -2.68, "asymmetry": 0.0, "isotope": "73Ge", "quadrupole_coupling_size_MHz": 12.7, "highest_NQR_line_MHz": 2.11}, "Sb1": {"Vzz_1e21_V_per_m2": -1.54, "asymmetry": 0.0, "Vzz_axis": "along c", "isotope": "121Sb", "quadrupole_coupling_size_MHz": 20.2, "highest_NQR_line_MHz": 6.06}, "Sb2": {"Vzz_1e21_V_per_m2": 0.28, "asymmetry": 0.0, "Vzz_axis": "along c", "isotope": "121Sb", "quadrupole_coupling_size_MHz": 3.73, "highest_NQR_line_MHz": 1.12}, "Se1": {"Vzz_1e21_V_per_m2": 0.57, "asymmetry": 0.0}, "Se2": {"Vzz_1e21_V_per_m2": -2.48, "asymmetry": 0.0}, "Se3": {"Vzz_1e21_V_per_m2": -11.1, "asymmetry": 0.0}, "Se4": {"Vzz_1e21_V_per_m2": 10.8, "asymmetry": 0.0}}}, "structure": {"cell": {"a": 3.984, "c": 39.616}, "sites": [["Ge", "3a", 0, 0, 0], ["Sb", "3a", 0, 0, 0.1416], ["Sb", "3a", 0, 0, 0.5708], ["Se", "3a", 0, 0, 0.2777], ["Se", "3a", 0, 0, 0.4358], ["Se", "3a", 0, 0, 0.6987], ["Se", "3a", 0, 0, 0.8572]], "relaxed_in": "r²SCAN+rVV10", "starting_structure": "a calculated one, made by putting other elements into a structure from the Materials Project or the Crystallography Open Database and relaxing it with the learned potential PET-OMat"}, "ground_state": {"method": "r²SCAN+rVV10", "program": "dft", "energy_above_hull_meV_per_atom": 45, "magnetic_order": "none"}, "notes_on_the_results": {"notes": ["By Löwdin's projections, Sb1's p orbital along the axis of Vzz holds 0.84 electrons, and the two across it 0.84 each on average; Sb2's p orbital along the axis of Vzz holds 0.83 electrons, and the two across it 0.84 each on average. These counts move charge from anions to cations, so they compare only between sites with like neighbours, and to about 0.03 electron. In our tests an imbalance of under 0.2 electron followed the gradient poorly.", "The remaining notes are on the crystal's structure and ground state.", "Another structure of this formula, one from OQMD in space group R-3m, lies 15 meV per atom below the crystal.", "In r²SCAN+rVV10, a gap as narrow as this crystal's is often half the real one, or less."]}, "run_times": {"this_property": ["r²SCAN+rVV10 single point with electric field gradients (7 atoms, 256 k-points): 24 s on 4 vCPUs (AMD EPYC).", "r²SCAN+rVV10 single point (7 atoms, 256 k-points): 26 s on 4 vCPUs (AMD EPYC).", "Together these used 3.3 vCPU-minutes."]}}